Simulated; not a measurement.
{"formula": "V4O3F9", "space_group": "P1", "property": "surface energy and band edges", "of": {"face": "(0 1 0)", "terminations": ["3 F (out of OF5), with 2 V at 1.16 Å beneath it as cut", "OF2 (out of OF5), with V at 0.98 Å beneath it as cut"]}, "method": {"name": "r²SCAN+U (U = 1 eV on V) on a slab, with HSE06 for the band edges that are marked so", "program": "dft", "known_error": "We haven't tested such a face's values against measurement."}, "notes": ["The slab was started in the crystal's magnetic order, and no other was tried at the face.", "The moments are sizes, for each element's outermost atoms, however deep those lie. Each is within a sphere whose radius is about 0.4 of its atom's shortest bond, so a change in that bond at the face changes the value by that alone.", "The cut isn't flat, but goes round some atoms.", "The cut breaks 10.9 V–F (1.92 to 2.04 Å) and 2.2 V–O (1.96 Å) bonds per nm², for the two new faces together.", "The slab's two sides differ, so its energy and stress are their means, and any pair of numbers is in the order of the terminations.", "The slab is bare and stoichiometric. A learned potential (PET-OMat) chose its cut and starting positions, from which r²SCAN+U relaxed it, with its middle held. A reconstruction may have been missed.", "The remaining notes are on the crystal's structure and ground state.", "In our tests on five chlorides and bromides, the gap in r²SCAN with a U was up to 1.5 eV too narrow. We have tested no fluoride, whose gap may be several eV too narrow.", "r²SCAN+U can choose the wrong magnetic order, or give one to a crystal that really has none."], "caution": "Some of these results are doubtful; see the notes after them.", "values": {"mean_surface_energy_J_per_m2": 0.82, "ionisation_energy_eV": null, "electron_affinity_eV": null, "mean_tensile_surface_stress_averaged_over_directions_N_per_m": -0.2, "outer_atoms_move_out_from_slab_middle_A": [{"F": {"least": -0.11, "greatest": 0.46}}, {"F": {"least": -0.37, "greatest": 0.25}, "O": 0.3}], "moment_within_spheres_of_topmost_atoms_μB": [{"V": 0.78}, {"V": 0.68}], "their_moment_within_spheres_in_the_crystal_μB": [{"V": {"least": 0.83, "greatest": 1.38}}, {"V": 0.85}]}, "structure": {"cell": {"a": 5.168, "b": 5.282, "c": 8.854, "alpha": 74.16, "beta": 90.03, "gamma": 61.13}, "sites": [["V", "1a", 0, 0, 0], ["V", "1a", 0.2292, 0.4534, 0.748], ["V", "1a", 0.4824, 0.9823, 0.5044], ["V", "1a", 0.7366, 0.5056, 0.2629], ["O", "1a", 0.1441, 0.2164, 0.9248], ["O", "1a", 0.2711, 0.2501, 0.6298], ["O", "1a", 0.6928, 0.7151, 0.3772], ["F", "1a", 0.1657, 0.2303, 0.3263], ["F", "1a", 0.1883, 0.7216, 0.8801], ["F", "1a", 0.2972, 0.7485, 0.5872], ["F", "1a", 0.3136, 0.7106, 0.1774], ["F", "1a", 0.6481, 0.2365, 0.8367], ["F", "1a", 0.6731, 0.2127, 0.4256], ["F", "1a", 0.7763, 0.2222, 0.1374], ["F", "1a", 0.801, 0.7342, 0.6811], ["F", "1a", 0.8101, 0.7375, 0.079]], "relaxed_in": "r²SCAN+U (U = 1 eV on V)", "starting_structure": "a calculated one from the Materials Project", "slab": {"atoms": 80, "thickness_A": 22.0, "surface_cell": {"a": 5.17, "b": 8.85, "gamma": 90.0}}}, "ground_state": {"method": "r²SCAN+U", "program": "dft", "energy_above_hull_meV_per_atom": 1, "magnetic_order": "ferromagnetic", "kind_of_order_is_decided_in_this_method": false}, "notes_on_the_results": {"notes": ["Those differ slightly, which adds to the error of any difference between the runs, and can by itself fail a check.", "Once relaxed, the slab seems to have an electric field inside, which tilts its levels from one face to the other. So its levels are unreliable, and aren't given as values.", "Relaxing moves F atoms by up to 1.5 Å, so the values are of a face that has rearranged, and may no longer end as it was cut.", "In the slab's middle, the orbitals that have a U started from the crystal's own filling. Near its faces they went on from a thinner slab's, which had started from that too. The free atoms were slightly shaken. Some or all of the outer V ions ended in another filling than the crystal's. The outer ions' other fillings weren't searched, and one may lie lower.", "The remaining notes are on the crystal's structure and ground state.", "The magnetic order is undecided, since the lowest states are too close to rank with confidence."]}, "run_times": {"this_property": ["The learned potential PET-OMat, first guess at the structure, which DFT may not use (16 atoms): 14 s on 4 vCPUs (Intel Xeon).", "The learned potential PET-OMat, screening and relaxations of candidate slabs, 7 runs (at most 96 atoms): from 2.1 min (1 face) to 16 min (14 faces) on 16 vCPUs, summing to 36 min.", "r²SCAN+U single point, 42 runs (spin-polarised): from 11 s (16 atoms, 48 k-points) to 33 min (80 atoms, 77 k-points, cell with vacuum) on 16 vCPUs, summing to 3.9 h.", "r²SCAN+U single point, 3 runs (spin-polarised, cell with vacuum): from 21 min (80 atoms, 77 k-points) to 54 min (160 atoms, 42 k-points) on 32 vCPUs (AMD EPYC), summing to 1.7 h.", "r²SCAN+U relaxation in a fixed cell, 15 runs (spin-polarised): from 27 s (16 atoms, 72 k-points, 6 steps) to 19 min (80 atoms, 35 k-points, cell with vacuum, 7 steps) on 16 vCPUs (AMD EPYC), summing to 80 min.", "r²SCAN+U single point with band energies, 2 runs (spin-polarised, cell with vacuum): 5.6 min (80 atoms, 24 k-points, bands at 29 k-points) and 12 min (160 atoms, 12 k-points, bands at 17 k-points) on 16 vCPUs (AMD EPYC).", "r²SCAN+U single point with band energies (16 atoms, 32 k-points, bands at 1 k-point, spin-polarised): 15 s on 4 vCPUs (Intel Xeon).", "HSE06 single point with band energies (16 atoms, 32 k-points, bands at 3 k-points, spin-polarised): 81 s on 16 vCPUs (AMD EPYC).", "HSE06 single point, unfinished (96 atoms, 4 k-points, spin-polarised, cell with vacuum): 5.0 h on 32 vCPUs (AMD EPYC).", "r²SCAN+U single point (80 atoms, 12 k-points, spin-polarised, cell with vacuum): 15 min on 16 vCPUs (AMD EPYC).", "HSE06 single point, 2 runs (48 atoms, spin-polarised, cell with vacuum): 2.4 h (8 k-points) and 6.2 h (12 k-points) on 16 vCPUs (AMD EPYC).", "Together these used 456 vCPU-hours.", "These runs were for 11 cuts of its faces together."]}}